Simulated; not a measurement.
{"formula": "SrIn2O4", "space_group": "Pnma", "property": "the gap in a hybrid made for molecules, with unscreened exchange at long range", "method": {"name": "a long-range corrected hybrid, starting from the crystal as relaxed in r²SCAN", "program": "dft", "settings": {"hybrid": "LC-wPBE"}, "run_in": "LC-ωPBE", "as_run": ["The DFT code calculated the crystal as relaxed in r²SCAN, with no atom moved, in LC-ωPBE, which has no exact exchange at short range and 100% at long range, on PBE."], "in_general": "CAM-B3LYP (Yanai et al., 2004) and LC-ωPBE (Vydrov and Scuseria, 2006) lack a crystal's screening. Spin–orbit coupling and zero-point motion are left out. Allowing for those, in our tests CAM-B3LYP's gaps were 1 to 3 eV too wide in semiconductors and main-group oxides, and LC-ωPBE's 4 to 5, reaching 5 and 7 with partly filled d shells. CAM-B3LYP was within about 1 eV in alkali halides and alkaline-earth fluorides. The DFT code gives the levels and the moments. Our own scripts find the band edges, taking levels between the k-mesh's points from a like hybrid of shorter range."}, "notes": ["The DFT code calculated the crystal as relaxed in r²SCAN, with no atom moved, in LC-ωPBE, which has no exact exchange at short range and 100% at long range, on PBE."], "structure": {"cell": {"a": 9.85, "b": 3.276, "c": 11.531}, "sites": [["Sr", "4c", 0.2442, 0.25, 0.1526], ["In", "4c", 0.0695, 0.25, 0.3887], ["In", "4c", 0.0812, 0.25, 0.8939], ["O", "4c", 0.0805, 0.25, 0.5745], ["O", "4c", 0.2933, 0.25, 0.8334], ["O", "4c", 0.3792, 0.25, 0.5211], ["O", "4c", 0.4773, 0.25, 0.2828]], "relaxed_in": "r²SCAN", "starting_structure": "a measured one from the Crystallography Open Database"}, "values": {"band_gap_by_LC-ωPBE_in_eV": 8.8}, "notes_on_the_results": {"notes": ["Band gap (LC-ωPBE): 8.80 eV, indirect, from a point near k = (0, 0.19, 0.41) to Γ. The least direct gap is 8.86 eV, at Γ. r²SCAN's own gap is 2.59 eV, and its least direct gap is 2.65 eV. Here k is in the reciprocal axes of the conventional cell."]}, "run_times": {"this_calculation": ["LC-ωPBE single point (28 atoms, 24 k-points): 90 s on 16 vCPUs (AMD EPYC).", "The DFT code, double-range-separated hybrid single point with band energies (28 atoms, 24 k-points, bands at 7 k-points): 2.9 min on 16 vCPUs (AMD EPYC).", "Together these used 70 vCPU-minutes."]}}